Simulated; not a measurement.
{"formula": "Zn2SnGeP4", "space_group": "I-4", "property": "lattice thermal conductivity", "of": {"temperature_K": 300}, "method": {"name": "the phonons' Boltzmann equation with three-phonon, four-phonon and isotope scattering, and wave-like tunnelling between branches, on forces from r²SCAN", "program": "The DFT code, phono3py 4.13 and FourPhonon 1.3, with our own scripts for the force constants", "known_error": "In our test of r²SCAN near 300 K on 44 crystals that are bonded in three dimensions, it lay typically 13% above single crystals' measured values and 50% above polycrystals', and one in ten was off by a factor of 2."}, "notes": ["Sn and Ge are ordered here on sites with like surroundings, over which a real sample may mix them at random. The conductivity is the ordered model's. Scattering by disorder is left out, so the disordered alloy's may be several times lower, above all where it mixes unlike masses.", "The conductivity is a mean over directions, for the perfect lattice as it is at 0 K, whether or not that survives to this temperature.", "The force constants were fitted to the forces in 178 randomly displaced supercells, with Born charges found by perturbation theory with r²SCAN.", "The strongest bonds set the cubic forces' share, which says little of a loosely held atom.", "The carriers' medians are weighted by the heat that each mode carries, and that of the free path needn't be the product of the other two. These medians follow whichever modes still carry the heat, so more scattering can raise them.", "Branches are counted from the lowest at each wavevector.", "The phonons' mesh has 1,210 wavevectors, and a listed mode's share of the heat is that of all its equivalent wavevectors together. The modes nearest Γ also stand for the longer waves that the mesh misses, so their shares, and those of the lowest frequencies, depend on the mesh.", "The grains' walls are taken to scatter every phonon. The values by axis within one grain have the bulk crystal's tunnelling.", "An element's sites are numbered in the order in which the structure lists them.", "Wavevectors q are in the reciprocal axes of the conventional cell.", "The values leave out spin–orbit coupling.", "The remaining notes are on the crystal's structure and ground state.", "The gap in r²SCAN is typically 20 to 30% too narrow, by our tests."], "values": {"conductivity_W_per_m_K": 32, "conductivity_by_axis_W_per_m_K": {"a": 33, "b": 33, "c": 32}, "isotopically_pure_conductivity_W_per_m_K": 36, "conductivity_in_100_nm_grains_W_per_m_K": 9.0, "conductivity_by_axis_within_one_100_nm_grain_W_per_m_K": {"a": 9.3, "b": 9.3, "c": 8.3}, "frequency_below_which_heat_is_carried_in_100_nm_grains_cm-1": {"50%": 73, "90%": 144}, "percent_of_heat_by_the_lowest_three_branches_in_100_nm_grains": 69, "lattice_thermal_diffusivity_mm2_per_s": 19, "isochoric_heat_capacity_MJ_per_m3_K": 1.73, "heat_carriers": {"median_free_path_nm": 430, "median_speed_km_per_s": 2.9, "median_lifetime_ps": 130, "percent_of_heat_capacity_that_carries_half_the_heat": 0.9}, "frequency_below_which_heat_is_carried_cm-1": {"50%": 52, "90%": 88}, "percent_of_heat_by_frequency_cm-1": {"0 to 40": 30, "40 to 60": 34, "60 to 80": 22, "80 to 100": 6, "100 to 120": 3, "120 to 140": 2, "over 140": 3}, "percent_of_heat_by_branch": {"1": 34, "2": 30, "3": 26, "4": 1, "5": 1, "6": 1, "7 to 24": 7}, "modes_that_carry_the_most_heat": [{"branch": 3, "at": "q = (1/11, 0, 0)", "equivalent_wavevectors": 4, "frequency_cm-1": 29, "speed_km_per_s": 5.2, "lifetime_ps": 460, "percent_of_heat": 5.6}, {"branch": 3, "at": "q = (1/11, 0, 1/5)", "equivalent_wavevectors": 8, "frequency_cm-1": 47, "speed_km_per_s": 5.5, "lifetime_ps": 200, "percent_of_heat": 4.8}, {"branch": 3, "at": "q = (0, 0, 1/5)", "equivalent_wavevectors": 2, "frequency_cm-1": 32, "speed_km_per_s": 5.3, "lifetime_ps": 400, "percent_of_heat": 2.8}, {"branch": 1, "at": "q = (1/11, 0, 1/5)", "equivalent_wavevectors": 8, "frequency_cm-1": 22, "speed_km_per_s": 2.6, "lifetime_ps": 470, "percent_of_heat": 2.6}, {"branch": 3, "at": "q = (1/11, 1/11, 0)", "equivalent_wavevectors": 4, "frequency_cm-1": 44, "speed_km_per_s": 5.5, "lifetime_ps": 200, "percent_of_heat": 2.3}, {"branch": 3, "at": "q = (1/11, 1/11, 1/5)", "equivalent_wavevectors": 8, "frequency_cm-1": 59, "speed_km_per_s": 5.7, "lifetime_ps": 95, "percent_of_heat": 2.2}, {"branch": 2, "at": "q = (1/11, 0, 1/5)", "equivalent_wavevectors": 8, "frequency_cm-1": 30, "speed_km_per_s": 3.6, "lifetime_ps": 170, "percent_of_heat": 1.8}, {"branch": 1, "at": "q = (1/11, 1/11, 0)", "equivalent_wavevectors": 4, "frequency_cm-1": 21, "speed_km_per_s": 2.6, "lifetime_ps": 660, "percent_of_heat": 1.7}], "heat_capacity_weighted_anharmonic_linewidth_percent_of_frequency": 0.63, "cubic_forces_at_classical_thermal_displacements_percent_of_harmonic": 16, "four_phonon_percent_of_heat_carrying_phonons_scattering": 10, "tunnelling_percent_of_conductivity": 0}, "structure": {"cell": {"a": 5.548, "c": 11.036}, "sites": [["Zn", "2a", 0, 0, 0], ["Zn", "2c", 0, 0.5, 0.25], ["Sn", "2b", 0, 0, 0.5], ["Ge", "2d", 0, 0.5, 0.75], ["P", "8g", 0.2349, 0.2417, 0.8694]], "relaxed_in": "r²SCAN", "starting_structure": "a calculated one from the Open Quantum Materials Database"}, "ground_state": {"method": "r²SCAN", "program": "dft", "energy_above_hull_meV_per_atom": 7, "magnetic_order": "none"}, "notes_on_the_results": {"notes": ["The conductivity would be 11% higher without four-phonon scattering, and 1% lower in the relaxation-time approximation.", "Our own correction for the longest sound waves, which phono3py's mesh samples poorly, gives 13% of the conductivity.", "By the fitted force constants, the lowest optical mode at Γ is 93 cm⁻¹, moving the atoms mostly perpendicular to c, with 49% of its kinetic energy on Zn (34% on Zn2 and 15% on Zn1), 23% on Sn, 18% on P and 10% on Ge; and the lowest mode of the waves that double the cell, at q = (1/2, 1/2, 0), is 68 cm⁻¹, moving the atoms mostly perpendicular to c, with 48% of its kinetic energy on Sn, 31% on Zn (29% on Zn1) and 20% on P.", "A separate calculation of its harmonic spectrum, by frozen waves, found no imaginary mode at its own wavevectors."]}, "run_times": {"this_property": ["Drawing of randomly displaced supercells: 2 s on 4 vCPUs (AMD EPYC).", "r²SCAN single point, 82 runs: from 6 s (40 atoms, 9 k-points) to 20 s (40 atoms, 24 k-points) on 16 vCPUs, summing to 13 min.", "r²SCAN single point, 100 runs: from 8 s (24 atoms, 9 k-points) to 26 s (32 atoms, 12 k-points) on 4 vCPUs (AMD EPYC), summing to 29 min.", "r²SCAN DFPT permittivity and Born charges with their ground state (8 atoms, 5×5×5 k-mesh, 9×9×9 k-mesh for the density and further k-points of its own for the field's response): 66 s on 16 vCPUs (AMD EPYC).", "phono3py and FourPhonon, phonon Boltzmann transport with three-phonon scattering and randomly sampled four-phonon processes, after a fit of force constants to given forces (8 atoms, 1,210 three-phonon q-points): 3.8 min on 16 vCPUs (AMD EPYC).", "Together these used 6.7 vCPU-hours."]}}